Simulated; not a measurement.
{"formula": "PtTe5", "space_group": "P2/m", "property": "Bader charges", "method": {"name": "r²SCAN+rVV10, with Bader's analysis of the density", "program": "our DFT code", "known_error": "In our tests on over 100 crystals, our DFT code's and VASP's mean charges of an element differed by 0.01 e in the median, and by about 0.3 e at most, in perchlorates, where our DFT code's match a calculation with all the electrons."}, "notes": ["Sites are numbered by element in the order of the structure's list, and are given only where an element's atoms differ by 0.05 e or more.", "A Bader charge is not an oxidation state: in a salt it's usually smaller, and in an alloy it also counts how the atoms share the space.", "Our own script averages the atoms' charges, and gives any maximum of the density on a bond between two like atoms of a non-metal or metalloid to those atoms.", "Electrons between the atoms, as in an electride, count as an atom's unless the density has a maximum there.", "The values leave out spin–orbit coupling."], "structure": {"cell": {"a": 5.139, "b": 4.115, "c": 8.27, "beta": 91.21}, "sites": [["Pt", "1a", 0, 0, 0], ["Te", "1f", 0, 0.5, 0.5], ["Te", "2m", 0.2623, 0, 0.288], ["Te", "2n", 0.2905, 0.5, 0.8847]], "relaxed_in": "r²SCAN+rVV10", "starting_structure": "a calculated one from the Alexandria database"}, "values": {"mean_charges_e": {"Pt": -0.44, "Te": 0.09}, "charges_of_unlike_sites_e": {"Te1": 0.09, "Te2": -0.07, "Te3": 0.24}, "mean_basin_volumes_Å3": {"Pt": 21.3, "Te": 30.7}}, "ground_state": {"method": "r²SCAN+rVV10", "program": "our DFT code", "energy_above_hull_meV_per_atom": 39, "magnetic_order": "none"}, "run_times": {"this_property": ["Our DFT code, r²SCAN+rVV10 single point with Bader charges (6 atoms, 500 k-points): 8 s on 16 vCPUs (AMD EPYC)."]}}